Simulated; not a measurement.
{"formula": "Y(SeO3)Cl", "space_group": "Pnma", "property": "relaxed structure and formation energy", "method": {"name": "r²SCAN", "program": "dft", "known_error": "On oxides and halides in our tests, it missed measured formation enthalpies by 0.07 eV per atom and volumes by 1% on average. Its competing phases and elements may have used any of our builds. Put on one zero, their energies agreed within 0.13 meV per atom in nine of ten, but about one magnetic run in fifty ended in another state."}, "notes": ["A learned potential took the relaxation's first steps, and DFT finished it. No distortion of lower symmetry was looked for, except any that an order of spins or orbitals brings, so the crystal may be unstable against one.", "The hull is built from a list of measured and predicted phases of these elements, in the same method. Most of those were relaxed by a learned potential and then loosely by DFT, which in a few left the potential's cell as it was.", "In our tests the cohesive energies of 22 transition metals missed by 0.4 eV per atom on average, and a compound carries its elements' errors in proportion.", "A label such as O1 counts that element's sites, in the structure's order.", "The formation energy is relative to hcp Y (ferromagnetic in r²SCAN, unlike the real metal; the moments lower that metal by about 40 meV per Y atom), trigonal Se, Cl₂ molecules and O₂ molecules.", "Our list of phases has no other structure of this formula, so none was compared.", "The relaxed crystal is itself among the listed phases, one from the Materials Project.", "The gap in r²SCAN is typically 20 to 30% too narrow, by our tests."], "values": {"formation_energy_eV_per_atom": -2.225, "energy_above_hull_meV_per_atom": 0, "cohesive_energy_eV_per_atom": 4.97, "band_gap_eV": 4.98, "gap_is_direct": false, "least_direct_gap_eV": 5.06, "density_g_per_cm3": 3.75, "volume_Å3_per_atom": 18.57, "magnetic_order": "none", "dimensions_of_bonding": 3, "is_polar": false, "nearest_neighbours_Å": {"Se–O": 1.67, "Y–O": 2.2, "Y–Cl": 2.73}, "neighbours": {"Y": "5 O (1 at 2.20, 2 at 2.27 and 2 at 2.37 Å) and 2 Cl at 2.73 and 2.75 Å [YO₅Cl₂ pentagonal bipyramid]", "Se": "3 O (1 at 1.67 and 2 at 1.73 Å) [SeO₃ trigonal pyramid]", "Cl": "2 Y at 2.73 and 2.75 Å (144° apart)", "O1": "1 Se at 1.67 Å and 1 Y at 2.20 Å", "O2": "1 Se at 1.73 Å and 2 Y at 2.27 and 2.37 Å"}, "shortest_distances_of_other_pairs_Å": {"Y–Y": 3.85}, "lowest_mixture_of_other_formulas": [{"formula": "Y2(SeO3)3", "space_group": "P-1", "share_of_atoms": 0.778, "formation_energy_eV_per_atom": -2.039, "structure_is_by_analogy": true}, {"formula": "YCl3", "space_group": "C2/m", "share_of_atoms": 0.222, "formation_energy_eV_per_atom": -2.627, "structure_is_from": "the Materials Project"}], "energy_above_that_mixture_meV_per_atom": -56}, "structure": {"cell": {"a": 7.295, "b": 6.941, "c": 8.801}, "sites": [["Y", "4c", 0.1045, 0.25, 0.0387], ["Se", "4c", 0.2116, 0.25, 0.6327], ["Cl", "4c", 0.4374, 0.25, 0.1844], ["O", "4c", 0.2512, 0.25, 0.8199], ["O", "8d", 0.1409, 0.573, 0.0693]], "relaxed_in": "r²SCAN", "before_relaxation": {"source": "a calculated one from the Materials Project", "space_group": "Pnma", "cell": {"a": 7.33, "b": 7.015, "c": 8.901}, "sites": [["Y", "4c", 0.1019, 0.25, 0.0399], ["Se", "4c", 0.205, 0.25, 0.6303], ["Cl", "4c", 0.4346, 0.25, 0.1854], ["O", "4c", 0.2433, 0.25, 0.8186], ["O", "8d", 0.1457, 0.5723, 0.0659]]}}, "notes_on_the_results": {"notes": ["Through its 2 Cl and 5 O, Y shares edges with 2 Y and 1 Se, and corners with 2 Y and 3 Se. Through its 3 O, Se shares an edge with 1 Y, and corners with 3 Y.", "No moments survive from a start with parallel spins.", "The band gap is indirect, from the zone-boundary point k = (0.5, 0, 0) to a point near k = (0, 0.27, 0.25). The least direct gap lies at a point near k = (0.38, 0.25, 0.08). Here k is in the reciprocal axes of the conventional cell."]}, "run_times": {"relaxation_and_ground_state": ["The learned potential PET-MAD, first guess at the structure, which DFT may not use (24 atoms): 11 s on 4 vCPUs (AMD EPYC).", "r²SCAN single point (24 atoms, 24 k-points, spin-polarised): 43 s on 4 vCPUs (AMD EPYC).", "r²SCAN single point (24 atoms, 96 k-points): 17 s on 16 vCPUs (Intel Xeon).", "r²SCAN relaxation (24 atoms, 24 k-points, 5 steps): 9 s on 16 vCPUs (Intel Xeon).", "r²SCAN single point with band energies, 3 runs (24 atoms, 24 k-points): from 6 s (bands at 30 k-points) to 32 s (bands at 55 k-points) on 16 vCPUs, summing to 58 s.", "Together these used 26 vCPU-minutes."]}}